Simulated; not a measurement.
{"formula": "Fe2B", "space_group": "I4/mcm", "property": "optical response and colour of a metal", "method": {"name": "r²SCAN", "program": "dft", "known_error": "In our tests on 21 metals, its reflectance near 633 nm missed the measured one by 4 percentage points in the median, but by 19 to 28 in copper, TiN and AuAl₂, and in an earlier test by 38 in VN."}, "notes": ["The spectrum is that of independent particles, without local fields or spin–orbit coupling. The free electrons' damping isn't calculated, but taken as 0.1 eV. The transitions between bands are smeared by 0.1 eV, and their lifetimes, which would smooth peaks and dips, are left out.", "A reflectance is a flat surface's at normal incidence, and the colour is that of its mirror reflection in daylight. They and ε are means over polarisations. The film is free-standing and has that mean ε, and the sunlight is AM1.5G. The sphere is far smaller than the wavelength, and a value for a range is a mean over photon energy.", "These are the figures of the magnetic order that is given, and can change much with that order. The plasma energy and colour can be far off if the moments are false.", "The lowest plasmon is taken as the first energy at which ε₁ rises through zero with an ε₂ under 2, or under 5 if that zero is sharp. The strongest peak of energy loss can lie far higher. Over 8 eV ε₁ often grazes zero, so the plasmon can be many eV wide, and another zero could have counted. Its energy hasn't been tested against measurement.", "The remaining notes are on the crystal's structure and ground state.", "r²SCAN can give a metal moments that are too large, or that the real one lacks, and can choose the wrong order."], "caution": "The crystal's structure or ground state is in some doubt; see the notes after the results.", "values": {"unscreened_plasma_energy_of_free_electrons_eV": 4.41, "least_unscreened_plasma_energy_over_polarisations_eV": 4.36, "polarisation_of_plasmon_and_onset": "none, as they are those of the mean ε", "lowest_plasmon_eV": 23.42, "interband_onset_eV": null, "reflectance_percent": {"450 nm": 52, "550 nm": 54, "633 nm": 54, "650 nm": 54}, "permittivity_at_633_nm": {"ε1": 2.3, "ε2": 22}, "interband_ε2": {"0.5 eV": 53, "0.75 eV": 55, "1 eV": 34, "1.25 eV": 29, "1.5 eV": 27, "2 eV": 21, "3 eV": 19, "5 eV": 8.0}, "colour_CIELAB": {"L*": 78, "a*": 0, "b*": 1, "C*": 1}, "sunlight_absorbed_by_an_opaque_piece_percent": 41, "daylight_through_a_10_nm_film_percent": 21, "width_of_hyperbolic_range_eV": 0.0, "absorption_of_a_small_sphere_in_water_um2_per_um3": {"400 to 700 nm": 12, "700 to 1350 nm": 5.1}, "mean_interband_ε2_from_800_to_2500_nm": 39}, "structure": {"cell": {"a": 5.095, "c": 4.231}, "sites": [["Fe", "8h", 0.1676, 0.6676, 0], ["B", "4a", 0, 0, 0.25]], "relaxed_in": "r²SCAN", "starting_structure": "a measured one from the Crystallography Open Database"}, "ground_state": {"method": "r²SCAN", "program": "dft", "energy_above_hull_meV_per_atom": 0, "magnetic_order": "ferromagnetic"}, "notes_on_the_results": {"notes": ["The DFT code found the electrons' ground state again for the spectrum, with its own PAW datasets, at the structure that an earlier build had relaxed. The spectrum's ε₁ includes, at each photon energy, the part from the empty bands above those that are summed, and from the atoms' cores where their datasets allow that.", "The free electrons' plasma energy is 4.41 eV (4.4 across c and 4.5 along c). The mean ε₁ first rises through zero at 1.68 eV, but with an ε₂ of 23 that is too damped to count as a plasmon. The lowest zero that is sharp, or has little loss, is the plasmon at 23.42 eV.", "Up to 8 eV, the mean ε₂ of the transitions between bands has a local peak of 9.2 at 5.8 eV. It is already over 1 at 0.3 eV, the lowest energy that is looked at, so no onset is given. A clear window, in which it stays under 1 just above the plasmon, is looked for only where the plasmon lies under 5 eV.", "At 633 nm, by axis, ε is −0.70 + 23i across c and 8.3 + 20i along c. Depending on the polarisation, it reflects 56% across c and 49% along c, a contrast of 7 points.", "The absorption of a small sphere of it in water has no strong, clear peak between 0.5 and 5 eV, but rises to 59 μm² per μm³ by 5 eV. The sphere's plasmon needs ε₁ near −3.5 and a small ε₂.", "From 1.16 eV to 3.02 eV, ε₁ is negative for one polarisation and positive for another, and that is the widest of several such stretches. But to count as hyperbolic it has to be larger in size than ε₂ in both, and no such range is 0.05 eV wide. Within that stretch it comes nearest at 1.56 eV, where ε is −5.7 + 29i across c and 7.2 + 19i along c.", "The remaining notes are on the crystal's structure and ground state.", "Learned potentials relaxed some other structures of this formula and put them higher, and DFT didn't calculate them, so one may still be lower."]}, "run_times": {"this_property": ["r²SCAN single point with independent-particle optics (6 atoms, 12×12×12 k-mesh, 40 empty bands, k·p interpolation between the k-points, spin-polarised): 77 s on 16 vCPUs (Intel Xeon)."]}}